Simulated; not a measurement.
{"series": "Ir(cyclo[CCHCHCHCH])(cod)* (cod is 1,5-cyclooctadiene, C8H12), on the clean faces of conductors", "what_changes": "the face", "about": "These values are gathered from the members' own records, and the series may have further members that aren't given here. A pair of members is compared in the methods that have both. The methods disagree on it if two put it in opposite orders, each by more than any stated margin, and it's otherwise too close to tell if one is within that margin. Signs are counted likewise. A percentage is null where the mean size is within the margin. Agreement between methods doesn't show that they're right.", "quantities": [{"quantity": "the energy of Ir(solid) + 13 CH4(g) → Ir(cyclo[CCHCHCHCH])(cod)* + 18 H2(g), in eV", "methods_and_checks": ["Plane-wave PAW DFT. rev-vdW-DF2 made the structures and vibrations, from starts that learned potentials proposed, and r²SCAN+rVV10, optB88-vdW and RPBE are single points on those structures. optB88-vdW is close kin to rev-vdW-DF2, so their agreement shows little, and RPBE has no dispersion, so it binds large fragments too weakly. A star marks what is adsorbed. Each fragment is alone in its cell on a clean face, where a film that grows is crowded and rough. Energies are electronic, with no zero-point energy unless they say so. Against 9 binding energies of H, O and small molecules on Ru, Rh and Ir, derived from measurements, the mean absolute error was 0.33 eV (29% of the mean size) in rev-vdW-DF2, 0.49 (43%) in r²SCAN+rVV10, 0.33 (29%) in optB88-vdW and 0.29 (25%) in RPBE. In rev-vdW-DF2, all of them were too strong. RPBE's error is mostly that of NH₃ and two alkanes, which it binds too weakly or not at all. In rev-vdW-DF2, 7 differences between them of over 0.2 eV (0.61 on average) were 25% off, and 100% had the right sign. So rev-vdW-DF2 missed our pass mark (0.2 eV and 25%, with differences under 50% off and 85% right in sign). Trends between faces are barely tested. No measured case had a halogen, a precursor or a large ligand, or was on Mo or a compound. In all 26 whole reactions that were checked against tabulated enthalpies (of metal halides, carbonyls and RuO₄), all four methods put the way from the gaseous precursor to the film too far uphill, by a mean 1.6 to 1.9 eV a molecule (47% to 57% of the mean size). Their spread doesn't show this error, and how it's shared among the steps is unknown."], "members": [{"member": "Ir(100)", "note": "It has a ring that lies on the slab, and holds its Ir by only one carbon, so it's well on the way to splitting.", "rev-vdW-DF2": 9.53, "r²SCAN+rVV10": 10.62, "optB88-vdW": 9.62, "RPBE": 13.95}, {"member": "Ir(111)", "note": "It has a ring that lies on the slab, and holds its Ir by only one carbon, so it's well on the way to splitting.", "rev-vdW-DF2": 10.8, "r²SCAN+rVV10": 11.97, "optB88-vdW": 10.86, "RPBE": 15.22}, {"member": "Ir(211)", "note": "It has a ring that lies on the slab, and holds its Ir by only one carbon, so it's well on the way to splitting. In DFT 1 of its 2 starts didn't stay whole, and the lowest of those became Ir(cyclo[CCH2CH2CHCHCH2CH2CH])(cyclo[CCHCHCHCH])* + H*, so this minimum may be a high and short-lived one, whose energy is no guide to how strongly the face binds it.", "rev-vdW-DF2": 9.64, "r²SCAN+rVV10": 10.7, "optB88-vdW": 9.79, "RPBE": 14.29}], "agreement": {"margin": 0.05, "all methods but RPBE": {"on_each_member's_sign": {"agree": 3, "disagree": 0}, "on_each_pair's_order": {"agree": 3, "disagree": 0}}, "all methods": {"on_each_member's_sign": {"agree": 3, "disagree": 0}, "on_each_pair's_order": {"agree": 3, "disagree": 0}}, "r²SCAN+rVV10 against rev-vdW-DF2": {"on_each_member's_sign": {"agree": 3, "disagree": 0}, "on_each_pair's_order": {"agree": 3, "disagree": 0}, "mean_difference": 1.11, "mean_absolute_difference_as_percent_of_the_mean_size": 11.1, "mean_absolute_difference_in_changes_between_members_as_percent_of_their_mean_size": 8.7}, "optB88-vdW against rev-vdW-DF2": {"on_each_member's_sign": {"agree": 3, "disagree": 0}, "on_each_pair's_order": {"agree": 3, "disagree": 0}, "mean_difference": 0.1, "mean_absolute_difference_as_percent_of_the_mean_size": 1.0, "mean_absolute_difference_in_changes_between_members_as_percent_of_their_mean_size": 7.1}, "RPBE against rev-vdW-DF2": {"on_each_member's_sign": {"agree": 3, "disagree": 0}, "on_each_pair's_order": {"agree": 3, "disagree": 0}, "mean_difference": 4.5, "mean_absolute_difference_as_percent_of_the_mean_size": 45.0, "mean_absolute_difference_in_changes_between_members_as_percent_of_their_mean_size": 18.1}}}]}